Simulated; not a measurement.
{"formula": "Al2TiBr8", "space_group": "C2/c", "property": "dielectric response", "method": {"name": "r²SCAN+U+rVV10 (U = 1.4 eV on Ti) finite displacements for the vibrations and the Born charges, by forces and Berry phases, and HSE06 perturbation theory for the electronic permittivity, at 0 K, in its magnetic order", "program": "dft", "known_error": "In our tests of this method on magnetic insulators in which HSE06 gave a value, most of them with a U, the electronic permittivity was typically 5% from the measured one (12 crystals, whose mean errors reached 10%), and the static one typically 7% (15, many measured at room temperature, whose mean errors reached 21%), but no tested crystal was made of layers or chains."}, "notes": ["Perturbation theory here doesn't take r²SCAN with spin, so the electronic permittivity is HSE06's, on the same structure.", "The indices and the reflectance, at normal incidence, hold well below the gap and above the vibrations, and the polarisability is by Clausius and Mossotti's relation. A single permittivity is a mean over directions, and the single index and the reflectance follow from the mean electronic permittivity. The principal indices are listed lowest first, and the birefringence is their spread.", "Tensors have x along a and y in the plane of a and b, and a Born tensor is that of the atom at its site's listed position, with a row for each direction of the field. An element's sites are numbered in the structure's order.", "The listed frequencies are harmonic, at Γ and transverse, with each degenerate set given once. Stability away from Γ wasn't calculated.", "The remaining notes are on the crystal's structure and ground state.", "In our tests on five chlorides and bromides, the gap in r²SCAN with a U was up to 1.5 eV too narrow.", "r²SCAN+U+rVV10 can choose the wrong magnetic order, or give one to a crystal that really has none."], "values": {"static_permittivity": 4.21, "electronic_permittivity": 3.14, "ionic_permittivity": 1.08, "refractive_index": 1.77, "principal_refractive_indices": [1.729, 1.768, 1.816], "birefringence": 0.086, "reflectance_below_the_gap": 0.077, "electronic_polarisability_Å3_per_formula_unit": 33.3, "static_permittivity_tensor": [[4.28, 0, -0.63], [0, 3.97, 0], [-0.63, 0, 4.4]], "electronic_permittivity_tensor": [[3.12, 0, -0.15], [0, 3.12, 0], [-0.15, 0, 3.17]], "born_charges_e": [{"site": "Al", "mean": 2.37, "tensor": [[2.25, 0.03, -0.4], [0.24, 2.4, 0.09], [-0.24, 0.4, 2.46]]}, {"site": "Ti", "mean": 1.84, "tensor": [[1.9, 0, -0.25], [0, 1.8, 0], [-0.43, 0, 1.82]]}, {"site": "Br1", "mean": -0.77, "tensor": [[-0.62, -0.23, -0.11], [-0.18, -0.62, 0.18], [-0.1, 0.29, -1.07]]}, {"site": "Br2", "mean": -0.9, "tensor": [[-1.16, -0.35, 0.6], [-0.36, -0.64, 0.17], [0.58, 0.13, -0.89]]}, {"site": "Br3", "mean": -0.77, "tensor": [[-0.58, 0.38, 0.03], [0.33, -0.86, -0.17], [0.03, -0.18, -0.87]]}, {"site": "Br4", "mean": -0.85, "tensor": [[-0.83, -0.42, -0.01], [-0.46, -1.17, -0.06], [-0.04, -0.14, -0.54]]}], "infrared_active_frequencies_cm-1": [40, 46, 53, 58, 60, 64, 65, 79, 81, 86, 98, 98, 100, 105, 108, 111, 129, 134, 137, 189, 204, 207, 215, 216, 367, 368, 381, 394, 437, 438], "permittivity_that_each_adds": [0.0, 0.0, 0.01, 0.0, 0.0, 0.03, 0.01, 0.06, 0.01, 0.03, 0.04, 0.02, 0.02, 0.01, 0.01, 0.0, 0.0, 0.02, 0.0, 0.13, 0.0, 0.01, 0.13, 0.08, 0.05, 0.09, 0.18, 0.0, 0.03, 0.09], "other_optical_frequencies_cm-1": [34, 39, 40, 44, 44, 53, 55, 57, 59, 69, 69, 75, 78, 80, 98, 99, 109, 114, 115, 121, 127, 150, 193, 204, 206, 213, 219, 360, 363, 379, 381, 431, 439], "highest_polar_longitudinal_frequency_cm-1": 459}, "structure": {"cell": {"a": 18.126, "b": 7.93, "c": 12.481, "beta": 131.56}, "sites": [["Al", "8f", 0.0896, 0.2552, 0.0332], ["Ti", "4e", 0, 1.0095, 0.25], ["Br", "8f", 0.0709, 0.2396, 0.6887], ["Br", "8f", 0.0896, 0.2594, 0.2209], ["Br", "8f", 0.1597, 0.0066, 0.0347], ["Br", "8f", 0.1692, 0.4878, 0.0515]], "relaxed_in": "r²SCAN+U+rVV10 (U = 1.4 eV on Ti)", "starting_structure": "a calculated one from the Materials Project"}, "ground_state": {"method": "r²SCAN+U+rVV10", "program": "dft", "energy_above_hull_meV_per_atom": 0, "magnetic_order": "antiferromagnetic"}, "notes_on_the_results": {"notes": ["Of the 1.08 that the ions add to the mean permittivity, 0.18 comes from the vibration at 381 cm⁻¹ (kinetic energy 83% Al and 15% Br), 0.13 from that at 189 cm⁻¹ (63% Ti and 36% Br) and 0.13 from that at 215 cm⁻¹ (72% Ti and 26% Br). The polar vibrations' mean frequency, weighted by what each adds and taken over inverse squares, is 165 cm⁻¹. That leaves out those under 79 cm⁻¹, which together add only 0.05.", "The lowest optical vibration's kinetic energy is 94% Br, and the highest one's 82% Al and 17% Br.", "The structure's symmetry forbids piezoelectricity.", "For comparison, the crystal was relaxed again and calculated wholly in PBEsol, with a U of 4 eV on Ti, without dispersion forces. Its volume there is 10.4% larger. Its gap on the k-mesh is then 3.41 eV. That gives a mean electronic permittivity of 3.01 and a static one of 3.98, with the lowest vibration at 18 cm⁻¹. That relaxation, and any run in PBEsol with phonons or Berry phases, count in this record's times, but not in its values."]}, "run_times": {"this_property": ["r²SCAN+U+rVV10 finite-difference Γ-point phonons with their ground state (22 atoms, 24 k-points, spin-polarised): 3.0 h on 16 vCPUs (Intel Xeon).", "r²SCAN+U+rVV10 single point with Berry-phase polarisation, 34 runs (22 atoms, 4×4×4 k-mesh, spin-polarised): 28 s to 2.3 min each on 16 vCPUs, summing to 43 min.", "HSE06 single point (22 atoms, 12 k-points, spin-polarised): 16 min on 16 vCPUs (Intel Xeon).", "HSE06 DFPT permittivity and Born charges with their ground state (22 atoms, 12 k-points, further k-points of its own for the field's response, spin-polarised): 11 min on 32 vCPUs (Intel Xeon).", "PBEsol+U single point, 4 runs (22 atoms, spin-polarised): from 36 s (12 k-points, light settings) to 52 s (18 k-points) on 4 vCPUs (Intel Xeon), summing to 2.8 min.", "PBEsol+U search for the lowest filling of the orbitals, 2 runs (22 atoms, spin-polarised, light settings): 22 s (4 k-points) and 1.8 min (9 k-points) on 4 vCPUs (Intel Xeon).", "PBEsol+U relaxation, 2 runs (22 atoms, spin-polarised): 24 s (18 k-points, 9 steps) and 53 s (60 k-points, 2 steps) on 16 vCPUs.", "PBEsol+U single point with band energies, 2 runs (22 atoms, 60 k-points, spin-polarised): 20 s (bands at 27 k-points) and 74 s (bands at 59 k-points) on 16 vCPUs.", "PBEsol+U DFPT Γ-point phonons, permittivity and Born charges with their ground state (22 atoms, 18 k-points, 144-point k-mesh for the field's response in a reduced basis, spin-polarised): 36 min on 32 vCPUs (Intel Xeon).", "Together these used 89 vCPU-hours."]}}